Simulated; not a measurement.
{"formula": "YSiO2N", "space_group": "C2/c", "property": "point defect", "of": {"defect": "O on N's site", "site": ["N", "8f", 0.0966, 0.3355, 0.123]}, "method": {"name": "DD-RSH-CAM supercell at one k-point, with the atoms held where r²SCAN left them after a search in PBEsol, and corrected for its size", "program": "VASP 6.6.1, with our DFT code for the band gap and the permittivities, and pydefect 0.10.1 for the correction"}, "notes": ["VASP then ran DD-RSH-CAM on four of the defect's structures and on the perfect cell, with the atoms held. Those are the states that were stable in r²SCAN or might become so, and the hybrid hasn't tested any other charge. The valence-band top is the perfect cell's highest level, moved by r²SCAN's step from its k-point to the true top, and the gap of 7.1 eV is DD-RSH-CAM's by our DFT code. DD-RSH-CAM's share of exact exchange falls from 100% at short range to 28% at long range, which is the inverse of the crystal's electronic permittivity, and is half way between at 0.3 Å.", "Only the nearest neighbours are listed, so longer bonds may be left out.", "In our tests on nine oxides of Zn, Cd or main-group metals, DD-RSH-CAM's gap was always wider than the measured one, by 0.7 eV on average. So this gap may be too wide, and levels may lie nearer one edge or both than is given.", "The remaining notes are on the crystal's structure and ground state.", "The gap in r²SCAN is typically 20 to 30% too narrow, by our tests."], "caution": "Some of these results are doubtful; see the notes after them.", "values": {"host_band_gap_eV": 7.11, "stable_charges": [1, -1], "transition_levels": [{"charges": "+1/-1", "above_valence_band_eV": 5.66, "below_conduction_band_eV": 1.45}]}, "structure": {"cell": {"a": 7.03, "b": 12.197, "c": 18.19, "beta": 90.86}, "sites": [["Y", "4a", 0, 0, 0], ["Y", "4e", 0, 0.0084, 0.25], ["Y", "4e", 0, 0.3186, 0.25], ["Y", "4e", 0, 0.6551, 0.25], ["Y", "8f", 0.0196, 0.3344, 0.5006], ["Si", "8f", 0.0798, 0.1722, 0.6288], ["Si", "8f", 0.205, 0.2106, 0.1211], ["Si", "8f", 0.2161, 0.4562, 0.125], ["O", "8f", 0.1383, 0.1535, 0.1982], ["O", "8f", 0.1435, 0.1555, 0.042], ["O", "8f", 0.1641, 0.4841, 0.7028], ["O", "8f", 0.1663, 0.483, 0.5465], ["O", "8f", 0.1942, 0.1769, 0.708], ["O", "8f", 0.1966, 0.175, 0.5516], ["N", "8f", 0.0421, 0.0524, 0.8732], ["N", "8f", 0.0538, 0.2888, 0.8746], ["N", "8f", 0.0966, 0.3355, 0.123]], "relaxed_in": "r²SCAN", "starting_structure": "a measured one from the Crystallography Open Database"}, "ground_state": {"method": "r²SCAN", "program": "our DFT code", "energy_above_hull_meV_per_atom": 0, "magnetic_order": "none"}, "notes_on_the_results": {"notes": ["By its imaginary polar vibration the perfect crystal would distort at 0 K, and these numbers are for the undistorted form.", "Charges from +1 to −1 were calculated, in a supercell of 180 atoms whose images lie 12.2 Å apart. There, at one mean-value k-point, away from Γ, VASP relaxed 14 defect structures with PBEsol, and then, with r²SCAN, the best at each charge that the defect held. A relaxation stops, often at its first step in the second functional, once it is predicted to gain under 4 meV more in the first or 8 meV in the second, and that gain is counted. One that runs out of steps may have up to 50 meV left. The size correction (after Kumagai and Oba) uses a static permittivity taken as 11 to 32 by axis. In our DFT code's perturbation theory with r²SCAN a polar vibration is imaginary, at 31i cm⁻¹, so the crystal has no static permittivity of its own, and that vibration is taken as real and very soft. Of three sites it is on the one that is lowest at a charge of +1, by 0.04 and 0.07 eV in PBEsol. Its other charges were started only there, and on another site its levels may differ.", "As the Fermi level rises through the gap, the defect's charge goes from +1 to −1. (+1/−1) lies 5.66 eV above the valence-band top and 1.45 eV below the conduction-band bottom. It takes more than one electron at once (negative U), and there the charge 0 lies 0.79 eV higher.", "Counting from the valence-band top, the study from r²SCAN's energies, in HSE06's gap of 5.8 eV, has (+1/−1) at 4.62 eV. That puts (+1/−1) 1.15 eV below HSE06's conduction-band bottom.", "At a charge of +1, it has 2 Si at 1.69 Å and 2 Y at 2.43 to 2.61 Å, where N had 2 Si at 1.70 Å and 2 Y at 2.38 to 2.43 Å. At a charge of −1, it has 1 Si at 1.63 Å and 2 Y at 2.29 to 2.33 Å, where N had 2 Si at 1.70 Å and 2 Y at 2.38 to 2.43 Å (of which 1 Si is now 3.23 Å away), and lies 0.5 Å off the site, and one Si atom has moved 1.1 Å away from the defect's site."], "on_the_method": {"known_error": "This sort of defect wasn't checked systematically, but donors' levels deeper than 0.1 eV were 0.4 eV from measured ones on average, and anion vacancies' 0.2 eV."}}, "run_times": {"this_property": ["Our DFT code, r²SCAN DFPT permittivity and Born charges with their ground state (60 atoms, 12 k-points, further k-points of its own for the field's response): 54 s on 16 vCPUs (Intel Xeon).", "Our DFT code, RPA@r²SCAN dielectric matrix at one q-point with its ground state (60 atoms, 3 k-points, 3,253 empty bands, 100 eV screening cutoff): 10 min on 16 vCPUs (Intel Xeon).", "Our DFT code, DD-RSH-CAM single point (60 atoms, 9 k-points): 9.6 min on 16 vCPUs (Intel Xeon).", "Our DFT code, DD-RSH-CAM's screened stand-in single point with band energies (60 atoms, 9 k-points, bands at 4 k-points): 17 min on 16 vCPUs (Intel Xeon).", "Our DFT code, r²SCAN single point (60 atoms, 12 k-points): 6 s on 16 vCPUs (AMD EPYC).", "Our DFT code, HSE06 single point with band energies (60 atoms, 9 k-points, bands at 4 k-points): 9.0 min on 16 vCPUs (AMD EPYC).", "Our DFT code, r²SCAN single point with band energies (60 atoms, 30 k-points, bands at 4 k-points): 13 s on 16 vCPUs (AMD EPYC).", "Our DFT code, r²SCAN DFPT Γ-point phonons, permittivity and Born charges with their ground state (60 atoms, 12 k-points, further k-points of its own for the field's response): 3.6 min on 16 vCPUs (AMD EPYC).", "pydefect, finite-size charge corrections, 21 runs: 2 to 10 s each on 4 vCPUs, summing to 69 s.", "Its runs, timed or not, include those on the perfect crystal, and the semilocal search for the defect's structures."]}}